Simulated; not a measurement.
{"formula": "GdTi0.125Sc0.875O3", "space_group": "Pnma", "property": "random alloy", "of": {"alloy": "GdTi1-xScxO3", "x": 0.875}, "method": {"name": "r²SCAN+U (U = 1.4 eV on Ti) on a special quasirandom cell of 80 atoms, at 0 K and without the entropy of mixing; the gap is HSE06's without spin–orbit coupling, from that cell's highest filled level to its lowest empty one", "program": "The DFT code, and icet 4.0 for the arrangement", "known_error": "In our tests on seven magnetic oxides of Ti or V, HSE06's gap was 0.9 to 2.2 eV wider than the measured one."}, "notes": ["The gap is that of one small arrangement, whose outermost levels may lie on a few atoms, so it can differ in a larger cell.", "In our tests two codes' mixing energies differed by up to 1.3 meV per atom, which here would be 0.06 eV in the interaction parameter.", "r²SCAN+U can choose the wrong magnetic order for an end member, or give one to a crystal that really has none.", "The cell holds only 2 Ti atoms, so it is a rough stand-in for a random alloy.", "The distances are means over each shared site's 6 nearest atoms."], "structure": {"cell": {"a": 5.748, "b": 7.906, "c": 5.471}, "sites": [["Gd", "4c", 0.0624, 0.25, 0.4816], [{"Ti": 0.125, "Sc": 0.875}, "4a", 0, 0, 0], ["O", "4c", 0.4519, 0.25, 0.6212], ["O", "8d", 0.195, 0.5628, 0.6932]], "relaxed_in": "r²SCAN+U", "starting_structure": "one between the relaxed GdTiO3 and GdScO3, both begun in the structure of GdTiO3, which is a calculated one from the Materials Project"}, "values": {"band_gap_eV": 2.64, "mixing_energy_meV_per_atom": 1.8, "interaction_parameter_eV_per_shared_site": 0.084, "formation_energy_eV_per_atom": -3.845, "net_spin_moment_μB_per_atom": 1.38, "mean_sizes_of_spin_moments_in_atomic_spheres_μB": {"Gd": 6.85, "Ti": 0.67}, "density_g_per_cm3": 6.69, "volume_Å3_per_atom": 12.43, "volume_above_vegards_law_percent": 0.0, "mean_nearest_neighbour_distances_Å": {"Ti–O": 2.06, "Sc–O": 2.1}}, "ground_state": {"method": "r²SCAN+U", "program": "dft", "energy_above_hull_meV_per_atom": 2}, "notes_on_the_results": {"notes": ["The cell's spins were started in the ferrimagnetic order that was found for GdTiO3, with its ions' orbitals filled as in the end members. Another cell, which was started in GdScO3's order, gave a mixing energy of 2.2 meV per atom, at x = 0.875. No other start was tried, so a lower state may exist, and a real alloy's spins may be disordered. The mixing energy is taken from each end member's own lowest state, which for GdScO3 is antiferromagnetic.", "Of its spins, 2 of the 2 on Ti ended against the net moment, and none had turned over.", "The structure is the supercell's average, in GdTiO3's symmetry, and the atoms lie up to 0.08 Å from its sites. A learned potential took the relaxation's first steps, and DFT finished it.", "The formation energy is relative to ferromagnetic hcp Gd, hcp Sc (ferromagnetic in r²SCAN, unlike the real metal; the moments lower that metal by about 40 meV per Sc atom), Ti's fitted energy and O₂'s fitted energy."]}, "run_times": {"this_property": ["r²SCAN+U single point, 27 runs (20 atoms, spin-polarised): from 12 s (24 k-points, light settings) to 42 s (180 k-points) on 4 vCPUs, summing to 11 min.", "r²SCAN+U single point, 18 runs (spin-polarised): from 9 s to 32 s (both of those: 20 atoms, 36 k-points, light settings) on 16 vCPUs, summing to 5.0 min.", "r²SCAN+U search for the lowest filling of the orbitals, 2 runs (20 atoms, 18 k-points, spin-polarised, light settings): 18 s to 3.8 min each on 4 vCPUs.", "r²SCAN+U relaxation, 2 runs (20 atoms, spin-polarised): 14 s (36 k-points, 6 steps) and 60 s (90 k-points, 8 steps) on 16 vCPUs.", "r²SCAN+U single point with band energies, 3 runs (20 atoms, 180 k-points, spin-polarised): from 13 s (bands at 10 k-points) to 26 s (bands at 73 k-points) on 16 vCPUs (AMD EPYC), summing to 56 s.", "The learned potential PET-OMat, first guess at the structure, which DFT may not use (20 atoms): 9 s on 4 vCPUs (AMD EPYC).", "r²SCAN single point, 11 runs (20 atoms, spin-polarised): from 20 s (36 k-points) to 31 s (36 k-points, light settings) on 4 vCPUs, summing to 4.8 min.", "r²SCAN single point, 12 runs (spin-polarised): from 14 s (40 atoms, 24 k-points, light settings) to 38 s (20 atoms, 150 k-points) on 16 vCPUs (Intel Xeon), summing to 4.7 min.", "r²SCAN relaxation (20 atoms, 36 k-points, spin-polarised, 6 steps): 20 s on 16 vCPUs (Intel Xeon).", "r²SCAN single point with band energies, 2 runs (20 atoms, 150 k-points, spin-polarised): 31 s (bands at 4 k-points) and 35 s (bands at 70 k-points) on 16 vCPUs (Intel Xeon).", "The learned potential PET-OMat, relaxations of the shaken end members, with the choice of their supercell (80 atoms): 32 s on 4 vCPUs (AMD EPYC).", "icet and the learned potential PET-OMat, search for a special quasirandom structure, and its relaxation to start DFT from (80 atoms): 34 s on 4 vCPUs (AMD EPYC).", "r²SCAN+U relaxation, 2 runs (80 atoms, 12 k-points, spin-polarised, 6 steps): 2.7 to 6.9 min each on 16 vCPUs.", "r²SCAN+U single point, 2 runs (80 atoms, 48 k-points, spin-polarised): 7.7 to 18 min each on 16 vCPUs (Intel Xeon).", "r²SCAN+U single point with band energies, 2 runs (80 atoms, 48 k-points, spin-polarised): 15 min (bands at 74 k-points) and 18 min (bands at 37 k-points) on 16 vCPUs (Intel Xeon).", "HSE06 single point with band energies (80 atoms, 8 k-points, bands at 1 k-point, spin-polarised): 5.7 min on 32 vCPUs (AMD EPYC).", "Together these used 26 vCPU-hours.", "Its runs, timed or not, include those on its pure end members."]}}